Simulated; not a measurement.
{"formula": "Ba4Rh", "space_group": "Cmce", "property": "magnetic ground state among collinear orders", "method": {"name": "r²SCAN+rVV10", "program": "dft", "known_error": "On metals with no moment on V to Ni or in an f shell in our tests, it told rightly whether a magnet has a net moment or is an antiferromagnet in 4 of 7, gave moments to 7 of 18 that have no magnetic order, and made weak magnets' moments several times too large. Its competing phases and elements may have used any of our builds. Put on one zero, their energies agreed within 0.13 meV per atom in nine of ten, but about one magnetic run in fifty ended in another state."}, "notes": ["The polarisation is averaged over about 0.1 eV.", "r²SCAN+rVV10 can give a metal moments that are too large, or that the real one lacks, and can choose the wrong order."], "caution": "Some of these results are doubtful; see the notes after them.", "structure": {"cell": {"a": 8.806, "b": 15.556, "c": 7.432}, "sites": [["Ba", "8e", 0.25, 0.0754, 0.25], ["Ba", "8f", 0, 0.1626, 0.7939], ["Rh", "4a", 0, 0, 0]], "relaxed_in": "r²SCAN+rVV10", "starting_structure": "a calculated one from the Open Quantum Materials Database"}, "values": {"magnetic_order": "ferromagnetic", "kind_of_order_is_decided_in_this_method": false, "net_moment_μB_per_formula_unit": 0.44, "magnetisation_T": 0.02, "spin_polarisation_at_fermi_level_percent": 0, "list_of_orders": [{"order": "parallel spins", "energy_meV_per_magnetic_atom": 0}, {"order": "no moments", "energy_meV_per_magnetic_atom": 25}]}, "ground_state": {"method": "r²SCAN+rVV10", "program": "dft", "energy_above_hull_meV_per_atom": 8}, "notes_on_the_results": {"notes": ["By their coarse meshes of k-points, the list's energies can be several meV off.", "The crystal lies 8 meV per atom above another structure of this formula, one built by analogy with a form of RhSn₄, in space group P3_121.", "The magnetic order is undecided, since no order with opposed spins was tried. The values are for parallel spins. The moment lies between the atoms.", "This is the lowest state found from two collinear starts. The list's distances and energies, per Rh, are from rougher runs with fewer k-points, on the structure relaxed from parallel spins. With the two compared states relaxed and with the full k-points, the best other state lies 23 meV per Rh higher. Most of the moment lies outside the spheres of the atoms that count as magnetic, so these energies aren't couplings between those atoms' spins."]}}